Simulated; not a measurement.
{"material": "amorphous SiO₂/largely crystalline HfO₂ with an oxide layer of 75% Zr and 25% Pb", "family": "dipole layers between amorphous silica and largely crystalline hafnia", "design": {"dopant": "Zr", "codopant": "Pb", "share": 25}, "added_cations_1e14_per_cm2": {"Pb": 1.81, "Zr": 5.44}, "method": "Learned potentials made this structure. NEP89 quenched the two films, and PET-MAD relaxed them, and then, with every mass set to 25 u, melted the middle of the stack at 5000 K, held it at 3200 K for 4.5 ps, cooled it to 1400 K in 9 ps and then to 100 K, and relaxed it. r²SCAN at 500 eV (PAW, Γ point, dipole correction) then relaxed it for up to 12 steps, towards 0.12 eV/Å. Atoms tagged 0 stayed where the potentials put them, and those tagged 2 moved as one body. The undoped stacks' and crystalline oxides' values were calculated beforehand in the DFT code, with the same PAW files. A threshold shift is the vacuum step of a blank, which is the same stack with a layer of HfO₂, less this stack's.", "check_against_measurements": "This method missed its check: for six elements, differences between mean shifts were 0.32 V off, where 0.25 was allowed and predicting no change gives 0.44. That supports a large change's direction, and not its size. The other quantities are unchecked. No measured shift was compared for Pb. No measured shift was compared for Zr.", "limits": "There is no silicon channel, gate metal or fixed charge, and the layer was put at the interface by hand. The potentials have no explicit long-range electrostatics. PET-MAD's energies favour large dipoles more than r²SCAN's do, so it probably exaggerates differences between layers. The slab's free faces can set its gap. The melt's height is fixed by an assumed volume for each oxide, which the added thickness mostly repeats.", "note": "This is one small glass. Its step scatters from glass to glass by 0.6 to 1.2 V, depending on the layer, so only the mean of many is a prediction. A state's shares are as the DFT code divides it among the atoms, and another division would give other shares.", "zero_of_the_shifts": "The blank only adds HfO₂ to HfO₂, which should shift nothing, yet its vacuum step lies 0.26 ± 0.05 V from that of the stack with no layer, for an unknown cause. So the zero of these shifts is unsure by about that much, and those from the blank were mostly more negative than the measured ones. This layer's mean shift is negative from the blank and positive from the stack with no layer, so the calculation doesn't show which way it moves a threshold.", "threshold_shift_of_all_cells_V": {"mean": -0.246, "standard_error": 0.059, "cells": 128, "mean_from_the_stack_with_no_layer": 0.019}, "r2SCAN": {"vacuum_step_hafnia_less_silica_eV": -1.501, "slab_gap_eV": 4.36, "highest_filled_state_shares": {"O": 0.79, "Si": 0.01, "Hf": 0.03, "Zr": 0.02, "Pb": 0.16}, "lowest_empty_state_shares": {"O": 0.39, "Si": 0.0, "Hf": 0.43, "Zr": 0.09, "Pb": 0.09}, "threshold_shift_V": -0.088, "largest_force_left_eV_per_angstrom": 0.103, "dopants": {"Pb": {"effective_coordination_number": 3.84, "oxygen_bond_angstrom": 2.425, "share_of_its_oxygens_on_Si": 0.12, "share_of_its_oxygens_on_Hf": 0.75}, "Zr": {"effective_coordination_number": 4.74, "oxygen_bond_angstrom": 2.04, "share_of_its_oxygens_on_Si": 0.26, "share_of_its_oxygens_on_Hf": 0.52}}, "Si_O_Si_bridges": 45, "oxygens_on_one_Si": 6, "O_O_bonds": 0}, "structure_from_the_learned_potentials": {"cell_angstrom": [10.5, 10.5, 29.0], "elements": "O Si O O Si O O O O O O O Si Si O O Si Si O O Si O O O O O O Si Si O Si Si O Si Si Si O Si O O O Si Si O O O O O Si Si O O Si Si O O O O O O Si O O O O Si O O O O Si O O O O Hf O O Hf O O O O O O O Hf O O O O O O Hf O O O O Hf O O O Hf Hf O O Hf Hf O O O O O O O O Hf O Hf O Hf Hf O Hf O Hf O Hf O Hf Hf O Hf O O Hf O Hf Hf O O Hf O Hf Zr O Zr O O O O O O O O Zr O O Pb O Zr O Zr O Zr Pb", "tags": "1110101000100111000001001001111110110001010111110001001000010100101100101222221122111122212121221122121111222111111212221222212121112121222112111111111111111111111111", "positions_angstrom": [[2.95, 5.222, 10.382], [1.714, 8.004, 11.577], [10.239, 1.995, 10.632], [10.174, 3.996, 5.041], [5.856, 2.674, 10.973], [6.128, 1.006, 5.519], [5.696, 1.341, 10.044], [4.032, 7.667, 8.142], [0.287, 7.834, 7.357], [8.171, 8.088, 7.707], [4.57, 10.458, 12.849], [9.475, 1.37, 5.432], [5.433, 10.312, 6.413], [3.448, 4.001, 9.389], [9.763, 8.757, 9.688], [8.817, 0.131, 11.471], [9.619, 8.668, 8.107], [2.504, 10.096, 6.675], [2.319, 4.42, 5.42], [2.261, 8.677, 5.873], [0.765, 8.012, 5.813], [6.961, 7.028, 9.797], [1.303, 0.606, 6.302], [10.314, 9.224, 5.202], [8.402, 8.123, 11.794], [5.412, 8.695, 6.096], [7.575, 3.194, 5.343], [2.201, 5.134, 11.833], [4.427, 9.212, 11.852], [4.949, 3.695, 10.006], [7.012, 7.38, 11.371], [8.669, 1.554, 10.655], [10.351, 4.28, 9.597], [4.936, 7.294, 6.838], [3.774, 4.314, 14.474], [0.77, 3.21, 10.386], [6.409, 2.52, 7.646], [6.594, 1.3, 8.707], [6.242, 6.45, 7.285], [2.203, 2.905, 9.623], [8.523, 5.543, 8.265], [9.489, 9.166, 11.219], [10.264, 0.127, 6.086], [8.139, 1.192, 9.166], [1.166, 3.88, 11.809], [1.884, 0.893, 16.118], [6.922, 6.069, 12.305], [5.802, 8.338, 11.864], [9.132, 2.937, 5.75], [0.816, 5.0, 5.673], [6.099, 10.469, 7.896], [2.06, 7.952, 9.991], [6.217, 2.586, 6.02], [9.75, 4.507, 8.139], [1.344, 6.496, 12.062], [9.269, 3.171, 7.354], [0.504, 5.069, 7.271], [4.152, 6.164, 5.962], [0.719, 6.55, 5.109], [4.187, 9.427, 10.247], [3.755, 4.588, 6.192], [3.155, 4.942, 13.107], [2.544, 9.824, 8.267], [3.454, 4.271, 7.756], [0.436, 8.954, 11.935], [7.463, 6.754, 8.278], [5.251, 2.669, 12.438], [7.553, 2.674, 11.171], [3.888, 0.28, 6.272], [4.923, 3.544, 5.694], [3.247, 8.685, 9.16], [9.679, 10.195, 7.549], [8.516, 8.571, 18.161], [2.733, 2.434, 21.939], [0.007, 2.425, 22.133], [4.137, 7.675, 22.429], [2.765, 0.677, 23.89], [8.017, 0.677, 23.89], [10.498, 4.175, 18.444], [6.655, 4.25, 20.125], [0.001, 5.922, 22.138], [8.011, 4.176, 23.904], [10.022, 10.248, 14.869], [6.569, 5.88, 18.184], [6.178, 2.224, 18.752], [3.685, 8.807, 17.958], [9.384, 4.172, 22.429], [2.761, 4.174, 23.899], [0.326, 0.67, 23.948], [4.057, 5.92, 18.451], [2.724, 5.92, 21.942], [9.138, 5.93, 18.221], [7.974, 5.92, 21.943], [7.854, 5.902, 19.852], [7.983, 2.436, 21.943], [0.007, 9.42, 22.13], [3.057, 8.454, 12.349], [3.911, 7.746, 20.305], [1.474, 2.425, 23.521], [8.013, 7.673, 23.894], [1.413, 7.667, 20.069], [5.572, 7.68, 23.959], [5.255, 4.212, 18.66], [2.622, 9.288, 19.634], [5.945, 7.886, 16.788], [0.973, 9.451, 18.297], [4.137, 4.176, 22.428], [6.725, 2.428, 23.526], [5.253, 9.425, 22.137], [7.677, 8.026, 14.867], [8.765, 3.073, 18.012], [1.412, 4.264, 20.03], [7.714, 0.23, 16.617], [3.98, 4.123, 20.272], [3.51, 2.692, 14.662], [0.322, 7.673, 23.954], [5.991, 0.79, 17.284], [5.577, 0.676, 23.951], [9.389, 7.671, 22.426], [5.57, 4.176, 23.958], [7.77, 9.347, 19.822], [4.142, 0.678, 22.425], [2.761, 7.673, 23.896], [6.721, 5.925, 23.529], [5.258, 2.429, 22.136], [7.915, 2.564, 19.76], [5.25, 5.928, 22.143], [5.276, 7.617, 18.691], [2.731, 9.424, 21.94], [2.515, 5.959, 19.796], [10.435, 7.638, 18.606], [9.22, 4.193, 20.272], [1.473, 9.42, 23.521], [9.224, 7.63, 20.328], [7.983, 9.423, 21.942], [2.618, 2.569, 19.75], [0.319, 4.172, 23.955], [9.394, 0.672, 22.424], [6.723, 9.425, 23.523], [3.282, 0.666, 20.089], [1.17, 5.989, 18.177], [1.469, 5.92, 23.525], [6.027, 2.363, 16.007], [7.986, 7.123, 16.725], [4.192, 8.624, 15.831], [1.164, 2.398, 18.392], [5.202, 1.453, 14.047], [2.913, 4.814, 15.76], [7.754, 5.502, 15.556], [4.799, 7.499, 14.378], [6.662, 7.576, 20.157], [7.121, 0.906, 13.883], [3.67, 2.955, 17.981], [4.845, 0.012, 15.744], [10.111, 7.732, 16.492], [0.883, 9.702, 16.198], [0.484, 3.939, 16.439], [8.672, 0.687, 20.164], [0.982, 6.098, 15.348], [5.326, 4.692, 14.542], [2.192, 2.804, 16.488], [6.085, 9.818, 18.874], [6.38, 6.339, 14.183], [2.204, 8.392, 15.529], [8.112, 10.011, 14.815], [8.145, 3.164, 15.686]]}, "structure_after_r2SCAN": {"cell_angstrom": [10.5, 10.5, 29.0], "elements": "O Si O O Si O O O O O O O Si Si O O Si Si O O Si O O O O O O Si Si O Si Si O Si Si Si O Si O O O Si Si O O O O O Si Si O O Si Si O O O O O O Si O O O O Si O O O O Si O O O O Hf O O Hf O O O O O O O Hf O O O O O O Hf O O O O Hf O O O Hf Hf O O Hf Hf O O O O O O O O Hf O Hf O Hf Hf O Hf O Hf O Hf O Hf Hf O Hf O O Hf O Hf Hf O O Hf O Hf Zr O Zr O O O O O O O O Zr O O Pb O Zr O Zr O Zr Pb", "tags": "1110101000100111000001001001111110110001010111110001001000010100101100101222221122111122212121221122121111222111111212221222212121112121222112111111111111111111111111", "positions_angstrom": [[2.957, 5.185, 10.38], [1.693, 7.937, 11.554], [10.248, 1.944, 10.594], [10.174, 3.996, 5.041], [5.863, 2.638, 10.977], [6.128, 1.006, 5.519], [5.694, 1.314, 10.042], [4.032, 7.667, 8.142], [0.287, 7.834, 7.357], [8.171, 8.088, 7.707], [4.528, 10.37, 12.823], [9.475, 1.37, 5.432], [5.433, 10.312, 6.413], [3.451, 3.971, 9.378], [9.748, 8.713, 9.69], [8.826, 0.093, 11.451], [9.619, 8.668, 8.107], [2.504, 10.096, 6.675], [2.319, 4.42, 5.42], [2.261, 8.677, 5.873], [0.765, 8.012, 5.813], [6.956, 7.019, 9.794], [1.303, 0.606, 6.302], [10.314, 9.224, 5.202], [8.378, 8.094, 11.814], [5.412, 8.695, 6.096], [7.575, 3.194, 5.343], [2.191, 5.073, 11.816], [4.408, 9.119, 11.84], [4.943, 3.656, 10.014], [7.006, 7.316, 11.376], [8.678, 1.512, 10.632], [10.35, 4.253, 9.594], [4.936, 7.294, 6.838], [3.7, 4.167, 14.458], [0.772, 3.162, 10.353], [6.409, 2.52, 7.646], [6.594, 1.3, 8.707], [6.242, 6.45, 7.285], [2.206, 2.876, 9.59], [8.523, 5.543, 8.265], [9.477, 9.121, 11.217], [10.264, 0.127, 6.086], [8.139, 1.159, 9.148], [1.161, 3.818, 11.785], [1.774, 0.715, 16.074], [6.932, 5.966, 12.257], [5.772, 8.231, 11.893], [9.132, 2.937, 5.75], [0.816, 5.0, 5.673], [6.099, 10.469, 7.896], [2.039, 7.924, 9.968], [6.217, 2.586, 6.02], [9.75, 4.507, 8.139], [1.325, 6.429, 12.036], [9.269, 3.171, 7.354], [0.504, 5.069, 7.271], [4.152, 6.164, 5.962], [0.719, 6.55, 5.109], [4.19, 9.368, 10.245], [3.755, 4.588, 6.192], [3.136, 4.844, 13.09], [2.544, 9.824, 8.267], [3.454, 4.271, 7.756], [0.424, 8.892, 11.926], [7.463, 6.754, 8.278], [5.278, 2.605, 12.448], [7.562, 2.642, 11.134], [3.888, 0.28, 6.272], [4.923, 3.544, 5.694], [3.231, 8.666, 9.15], [9.679, 10.195, 7.549], [8.382, 8.375, 18.136], [2.56, 2.255, 21.904], [-0.166, 2.247, 22.098], [3.964, 7.497, 22.394], [2.592, 0.498, 23.855], [7.844, 0.499, 23.855], [10.384, 4.004, 18.407], [6.524, 4.06, 20.088], [-0.172, 5.744, 22.103], [7.838, 3.998, 23.869], [9.966, 10.01, 14.762], [6.445, 5.701, 18.151], [6.082, 2.045, 18.675], [3.557, 8.624, 17.906], [9.211, 3.994, 22.394], [2.588, 3.996, 23.864], [0.153, 0.492, 23.913], [3.932, 5.73, 18.433], [2.552, 5.741, 21.906], [9.02, 5.748, 18.191], [7.801, 5.742, 21.908], [7.72, 5.722, 19.818], [7.811, 2.258, 21.908], [-0.165, 9.242, 22.095], [3.041, 8.359, 12.331], [3.766, 7.574, 20.261], [1.302, 2.246, 23.486], [7.841, 7.495, 23.859], [1.275, 7.496, 20.042], [5.4, 7.502, 23.924], [5.134, 4.02, 18.631], [2.487, 9.109, 19.58], [5.836, 7.728, 16.767], [0.851, 9.267, 18.254], [3.964, 3.998, 22.393], [6.553, 2.25, 23.491], [5.081, 9.246, 22.102], [7.567, 7.834, 14.841], [8.666, 2.876, 17.98], [1.284, 4.085, 19.988], [7.654, 0.021, 16.543], [3.849, 3.928, 20.236], [3.438, 2.546, 14.619], [0.15, 7.495, 23.918], [5.934, 0.582, 17.216], [5.404, 0.498, 23.916], [9.216, 7.493, 22.391], [5.397, 3.998, 23.922], [7.628, 9.158, 19.79], [3.97, 0.5, 22.39], [2.589, 7.495, 23.861], [6.548, 5.747, 23.494], [5.085, 2.25, 22.101], [7.788, 2.38, 19.718], [5.077, 5.75, 22.107], [5.138, 7.425, 18.655], [2.558, 9.245, 21.905], [2.377, 5.787, 19.762], [10.31, 7.467, 18.578], [9.081, 4.011, 20.234], [1.301, 9.242, 23.486], [9.081, 7.444, 20.295], [7.81, 9.245, 21.906], [2.493, 2.388, 19.701], [0.147, 3.994, 23.92], [9.221, 0.494, 22.388], [6.551, 9.247, 23.488], [3.14, 0.483, 20.053], [1.053, 5.825, 18.141], [1.297, 5.742, 23.49], [5.985, 2.16, 15.944], [7.869, 6.942, 16.696], [4.104, 8.446, 15.772], [1.052, 2.226, 18.338], [5.179, 1.341, 14.028], [2.8, 4.647, 15.728], [7.688, 5.319, 15.525], [4.724, 7.296, 14.35], [6.516, 7.397, 20.123], [7.068, 0.708, 13.806], [3.559, 2.763, 17.934], [4.784, -0.172, 15.689], [9.999, 7.572, 16.464], [0.785, 9.514, 16.148], [0.36, 3.764, 16.399], [8.534, 0.503, 20.133], [0.868, 5.945, 15.312], [5.257, 4.52, 14.567], [2.082, 2.632, 16.435], [5.976, 9.66, 18.827], [6.318, 6.152, 14.133], [2.11, 8.2, 15.489], [8.051, 9.815, 14.732], [8.132, 2.982, 15.671]]}, "run_times": ["melt and quench of 2 cells with the learned potential PET-MAD, 64 runs (166 atoms): 2,293 to 5,320 s each on 4 vCPUs (AMD EPYC, Intel Xeon).", "r²SCAN relaxation, 128 runs (166 atoms): 128 to 1,080 s each on 16 vCPUs (AMD EPYC, Intel Xeon).", "HSE06 single point, 4 runs (166 atoms): 468 to 737 s each on 16 vCPUs (AMD EPYC, Intel Xeon)."]}